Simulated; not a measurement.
{"formula": "CsCrI3", "space_group": "Pbcn", "property": "magnetic ground state among collinear orders", "method": {"name": "r²SCAN+U+rVV10 (U = 1 eV on Cr)", "program": "dft", "known_error": "On oxides and halides with a U in our tests, it told rightly whether a magnet has a net moment or is an antiferromagnet in 158 of 184, missed measured ordered moments by 0.3 μB on average, and gave an order to 10 of 11 that really have none. Its competing phases and elements may have used one too. Put on one zero, their energies agreed within 0.13 meV per atom in nine of ten, but about one magnetic run in fifty ended in another state."}, "notes": ["The moments are spins alone, and a site's is that within a sphere whose radius is about 0.4 of its atom's shortest bond.", "A label such as I2 counts that element's sites, in the structure's order.", "The values with spin–orbit coupling rest on a further run, with no atom moved and the spins started along c. All the others leave it out.", "In our tests on five chlorides and bromides, the gap in r²SCAN with a U was up to 1.5 eV too narrow."], "caution": "Some of these results are doubtful; see the notes after them.", "values": {"magnetic_order": "antiferromagnetic", "kind_of_order_is_decided_in_this_method": true, "net_moment_μB_per_formula_unit": 0.0, "site_moments_μB": {"Cr": [3.72, -3.72], "I2": [0.04, -0.04]}, "with_spin_orbit": {"sizes_of_spin_moments_μB": {"Cr": 3.73}}, "without_it_on_the_same_k_points": {"sizes_of_spin_moments_μB": {"Cr": 3.73}}, "list_of_orders": [{"order": "the ground state's order (spins opposed in all of the Cr–Cr pairs at 3.48 Å and none at 8.03 Å)", "energy_meV_per_magnetic_atom": -7.2}, {"order": "spins opposed in all of the Cr–Cr pairs at 3.48 Å and all at 8.03 Å", "energy_meV_per_magnetic_atom": -4.8}, {"order": "spins opposed in all of the Cr–Cr pairs at 3.48 Å and half at 8.03 Å", "energy_meV_per_magnetic_atom": -4.6}, {"order": "spins opposed in half of the Cr–Cr pairs at 3.48 Å and none at 8.03 Å", "energy_meV_per_magnetic_atom": -4.3}, {"order": "parallel spins", "energy_meV_per_magnetic_atom": 0}]}, "structure": {"cell": {"a": 8.145, "b": 13.855, "c": 6.936}, "sites": [["Cs", "4c", 0, 0.3357, 0.25], ["Cr", "4a", 0, 0, 0], ["I", "4c", 0, 0.841, 0.25], ["I", "8d", 0.25, 0.0858, 0.2122]], "relaxed_in": "r²SCAN+U+rVV10 (U = 1 eV on Cr)", "starting_structure": "a calculated one from the Materials Project"}, "ground_state": {"method": "r²SCAN+U+rVV10", "program": "dft", "energy_above_hull_meV_per_atom": 0}, "notes_on_the_results": {"notes": ["By their coarse meshes of k-points, the list's energies can be several meV off.", "Spins are opposed in all of the Cr–Cr pairs at 3.47 Å. The spins form alternating (001) layers, 3.5 Å apart.", "This is the lowest state found from ten collinear starts. The list's distances and energies, per Cr, are from rougher runs with fewer k-points, on the structure relaxed from parallel spins. With the two compared states relaxed and with the full k-points, this state lies 7.8 meV per Cr below parallel spins. The list leaves out further states, from −2.4 up.", "The electrons with a U may settle in several states, and this is the lowest that a search found in this cell."]}}